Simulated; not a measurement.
{"formula": "BaAg2(CO3)2", "space_group": "P-3", "property": "lattice thermal conductivity", "of": {"temperature_K": 300}, "method": {"name": "harmonic phonons by finite displacements in r²SCAN+rVV10", "program": "Our DFT code for the forces and phonopy 4.13 for the interpolation, with our own scripts for the force constants and sums", "known_error": "In our tests of r²SCAN, 11 of 136 crystals with a measured structure had an imaginary mode, and in 7 crystals whose lowest mode was at 20i to 73i cm⁻¹, VASP's lay within 9 cm⁻¹ of it."}, "notes": ["The remaining notes are on the crystal's structure and ground state.", "r²SCAN+rVV10 puts Cu's and Ag's filled d levels too high, so such a compound's gap is typically 0.8 to 1.5 eV too narrow, and can close."], "caution": "Some of these results are doubtful; see the notes after them.", "structure": {"cell": {"a": 5.559, "c": 6.161}, "sites": [["Ag", "2d", "1/3", "2/3", 0.2919], ["Ba", "1a", 0, 0, 0], ["C", "2d", "1/3", "2/3", 0.7444], ["O", "6g", 0.1117, 0.4261, 0.7451]], "relaxed_in": "r²SCAN+rVV10", "starting_structure": "a calculated one from the Alexandria database"}, "values": {"conductivity_W_per_m_K": null}, "ground_state": {"method": "r²SCAN+rVV10", "program": "our DFT code", "energy_above_hull_meV_per_atom": 121, "magnetic_order": "none"}, "notes_on_the_results": {"notes": ["No conductivity was calculated, since the Boltzmann equation needs every phonon to be real.", "There are imaginary modes at 3 of the 4 wavevectors that were calculated. The lowest calculated mode is 34i cm⁻¹ at Γ. It has 68% of its kinetic energy on O and 26% on Ba. O moves furthest. So the crystal would distort at 0 K, unless zero-point motion prevents it. Heat can make such a structure stable, which harmonic phonons can't show."]}, "run_times": {"this_property": ["Our DFT code, r²SCAN+rVV10 single point (11 atoms, 144 k-points): 16 s on 4 vCPUs (Intel Xeon).", "Our DFT code, r²SCAN+rVV10 single point, 54 runs: from 6 s (11 atoms, 144 k-points) to 31 s (22 atoms, 72 k-points) on 16 vCPUs (Intel Xeon), summing to 15 min.", "Our DFT code, r²SCAN DFPT permittivity and Born charges with their ground state (11 atoms, 4×4×4 k-mesh, further k-points of its own for the field's response): 14 s on 16 vCPUs (Intel Xeon).", "phonopy, phonon spectrum and thermal properties from given force constants (11 atoms): 4 s on 4 vCPUs (AMD EPYC).", "phonopy, phonon density of states from given force constants (11 atoms): 3 s on 4 vCPUs (AMD EPYC).", "Together these used 4.1 vCPU-hours."]}}